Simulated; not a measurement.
{"formula": "YPd2Ga", "space_group": "Pnma", "property": "plasma frequency and Fermi velocity", "method": {"name": "r²SCAN", "program": "The DFT code and BoltzTraP2 26.3.1", "known_error": "In our tests on 28 metals, its plasma frequencies missed the measured ones by 13% in the median and were mostly too high, most of all in the magnets Fe and FeSn, at 1.7 and 2.6 times the measured."}, "notes": ["BoltzTraP2 interpolated the bands from 833 irreducible k-points. The sums over the Fermi surface are at 300 K, without spin–orbit coupling. The plasma frequency is Drude's, unscreened. All electrons are taken to have one mean free path λ, which isn't calculated. Correlations that make electrons heavier are left out."], "values": {"plasma_frequency_eV": 3.51, "rms_fermi_velocity_1e5_m_per_s": 3.87, "resistivity_times_mean_free_path_1e-16_ohm_m2": 17.0, "lowest_plasma_frequency_eV": 2.88, "highest_plasma_frequency_eV": 4.37, "resistivity_times_mean_free_path_along_best_axis_1e-16_ohm_m2": 11.3, "resistivity_times_mean_free_path_along_worst_axis_1e-16_ohm_m2": 22.8}, "structure": {"cell": {"a": 7.377, "b": 7.095, "c": 5.565}, "sites": [["Y", "4c", 0.0303, 0.25, 0.1434], ["Pd", "8d", 0.181, 0.0522, 0.5908], ["Ga", "4c", 0.3827, 0.25, 0.8582]], "relaxed_in": "r²SCAN", "starting_structure": "a calculated one from the Materials Project"}, "ground_state": {"method": "r²SCAN", "program": "dft", "energy_above_hull_meV_per_atom": 0, "magnetic_order": "none"}, "notes_on_the_results": {"notes": ["The plasma frequency is 4.37 eV along b, 3.08 along a and 2.88 along c, with a root mean square of 3.51. On their own k-mesh, these sums have 0.57 states per eV and atom at the Fermi level.", "The resistivity times λ is 11.3 × 10⁻¹⁶ Ω m² along b, 22.4 along c and 22.8 along a, with a harmonic mean of 17.0."]}, "run_times": {"this_property": ["r²SCAN single point with band energies, 8 runs (16 atoms, 160 k-points): from 11 s (bands at 54 k-points) to 48 s (bands at 325 k-points) on 16 vCPUs (AMD EPYC), summing to 3.6 min.", "BoltzTraP2, band interpolation and Boltzmann transport, 4 runs (16 atoms, 8 bands): from 3 s (54 irreducible k-points) to 8 s (833 irreducible k-points) on 4 vCPUs (AMD EPYC), summing to 17 s.", "Together these used 58 vCPU-minutes."]}}